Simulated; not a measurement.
{"formula": "C24H30Fe4O14", "space_group": "P-1", "property": "relaxed structure and formation energy", "method": {"name": "r²SCAN+rVV10", "program": "dft", "known_error": "On molecular and organic crystals with hydrogen in our tests, none with a Hubbard U, it put 14 formation energies 0.1 eV per atom below their measured enthalpies, and made volumes 5% too small, on average. Its competing phases and elements may have used any of our builds. Put on one zero, their energies agreed within 0.13 meV per atom in nine of ten, but about one magnetic run in fifty ended in another state."}, "notes": ["The hull is built from a list of measured and predicted phases of these elements, in the same method. Most of those were relaxed by a learned potential and then loosely by DFT, which in a few left the potential's cell as it was.", "In our tests the cohesive energies of 22 transition metals missed by 0.4 eV per atom on average, and a compound carries its elements' errors in proportion.", "The formation energy leaves out zero-point energy, which matters with so much hydrogen.", "An organic compound can lie far above the hull and still keep, since its bonds change only over high barriers.", "The groups are judged by their atoms' distances, and leave out bonds to metals.", "A label such as Fe1 counts that element's sites, in the structure's order.", "Our list of phases has no other structure of this formula, so none was compared.", "Without a U, the gap in r²SCAN+rVV10 of a compound with moments on an open d shell can be several times too narrow.", "r²SCAN+rVV10 can choose the wrong magnetic order, or give one to a crystal that really has none."], "structure": {"cell": {"a": 4.968, "b": 11.872, "c": 12.373, "alpha": 61.89, "beta": 86.18, "gamma": 91.61}, "sites": [["Fe", "2i", 0.0217, 0.1393, 0.3913], ["Fe", "2i", 0.4324, 0.9876, 0.6252], ["H", "2i", 0.1035, 0.8037, 0.1882], ["H", "2i", 0.0983, 0.8034, 0.9859], ["H", "2i", 0.1215, 0.4212, 0.543], ["H", "2i", 0.1309, 0.4808, 0.9471], ["H", "2i", 0.2164, 0.1582, 0.9699], ["H", "2i", 0.2296, 0.0315, 0.8492], ["H", "2i", 0.2863, 0.491, 0.3282], ["H", "2i", 0.3062, 0.6575, 0.3973], ["H", "2i", 0.2896, 0.4183, 0.1659], ["H", "2i", 0.3386, 0.9208, 0.0768], ["H", "2i", 0.3222, 0.4339, 0.8527], ["H", "2i", 0.3299, 0.2753, 0.0755], ["H", "2i", 0.3441, 0.656, -0.006], ["H", "2i", 0.3834, 0.5498, 0.6291], ["H", "2i", 0.4211, 0.315, 0.7114], ["C", "2i", -0.0028, 0.8758, 1.0013], ["C", "2i", 0.0151, 0.0026, 0.8798], ["C", "2i", 0.1045, 0.0244, 0.215], ["C", "2i", 0.122, 0.8938, 0.1018], ["C", "2i", 0.2546, 0.2611, 0.5283], ["C", "2i", 0.3158, 0.3889, 0.5245], ["C", "2i", 0.337, 0.4662, 0.9217], ["C", "2i", 0.392, 0.7019, 0.7627], ["C", "2i", 0.4306, 0.4859, 0.3931], ["C", "2i", 0.4569, 0.3645, 0.0341], ["C", "2i", 0.4924, 0.6179, 0.3819], ["C", "2i", 0.4922, 0.4079, 0.1322], ["O", "2i", 0.0566, 0.9309, 0.7307], ["O", "2i", 0.0704, 0.2567, 0.4644], ["O", "2i", 0.1469, 0.6991, 0.7459], ["O", "2i", 0.2463, 0.9896, 0.487], ["O", "2i", 0.3473, 0.0106, 0.2327], ["O", "2i", 0.3933, 0.1696, 0.5916], ["O", "2i", 0.4459, 0.1993, 0.3019]], "relaxed_in": "r²SCAN+rVV10", "before_relaxation": {"source": "a measured one from the Crystallography Open Database", "space_group": "P-1", "cell": {"a": 5.078, "b": 12.053, "c": 12.303, "alpha": 61.52, "beta": 85.52, "gamma": 89.95}, "sites": [["Fe", "2i", 0.0401, 0.1424, 0.3913], ["Fe", "2i", 0.4547, 0.999, 0.6198], ["H", "2i", 0.1131, 0.8119, 0.1781], ["H", "2i", 0.1145, 0.8192, 0.9813], ["H", "2i", 0.1527, 0.419, 0.5467], ["H", "2i", 0.1592, 0.4864, 0.9432], ["H", "2i", 0.1722, 0.1525, 0.9761], ["H", "2i", 0.2081, 0.038, 0.8489], ["H", "2i", 0.2969, 0.4966, 0.334], ["H", "2i", 0.3131, 0.6503, 0.4006], ["H", "2i", 0.3163, 0.4142, 0.1637], ["H", "2i", 0.3181, 0.9202, 0.0782], ["H", "2i", 0.3338, 0.4515, 0.8503], ["H", "2i", 0.3513, 0.2904, 0.0609], ["H", "2i", 0.3597, 0.6488, 0.0007], ["H", "2i", 0.406, 0.5402, 0.6322], ["H", "2i", 0.4456, 0.3219, 0.7021], ["C", "2i", 0.013, 0.8809, 0.9972], ["C", "2i", 0.0194, 0.0073, 0.8763], ["C", "2i", 0.0897, 0.017, 0.2224], ["C", "2i", 0.1284, 0.8942, 0.1011], ["C", "2i", 0.2717, 0.2666, 0.5243], ["C", "2i", 0.3244, 0.3904, 0.5251], ["C", "2i", 0.3419, 0.4748, 0.9171], ["C", "2i", 0.3847, 0.7094, 0.7645], ["C", "2i", 0.4285, 0.4888, 0.3923], ["C", "2i", 0.4647, 0.3683, 0.0277], ["C", "2i", 0.4816, 0.6179, 0.3833], ["C", "2i", 0.496, 0.4027, 0.1319], ["O", "2i", 0.0733, 0.9462, 0.7184], ["O", "2i", 0.0924, 0.2626, 0.4634], ["O", "2i", 0.1478, 0.7058, 0.7449], ["O", "2i", 0.2543, 0.9865, 0.4939], ["O", "2i", 0.3307, 0.0057, 0.2377], ["O", "2i", 0.4177, 0.1757, 0.5859], ["O", "2i", 0.4606, 0.1915, 0.2955]]}}, "values": {"formation_energy_eV_per_atom": -0.556, "energy_above_hull_meV_per_atom": 104, "cohesive_energy_eV_per_atom": 4.93, "band_gap_eV": 0.81, "gap_is_direct": true, "least_direct_gap_eV": 0.81, "density_g_per_cm3": 1.98, "volume_Å3_per_atom": 8.9, "magnetic_order": "antiferromagnetic", "kind_of_order_is_decided_in_this_method": true, "net_moment_μB_per_formula_unit": 0.0, "covalent_groups_of_non_metals_per_formula_unit": {"C8H10O4": 3}, "dimensions_of_bonding": 3, "is_polar": false, "nearest_neighbours_Å": {"H–C": 1.09, "C–O": 1.24, "Fe–O": 1.96}, "neighbours": {"Fe1 and Fe2": "6 O at 1.96 to 2.24 Å", "H1, H2, H3, H4, H5, H6, H7, H8, H9, H10, H11, H12, H13, H14 and H15": "1 C at 1.09 to 1.10 Å", "C1, C4, C7, C9, C10 and C11": "2 H at 1.09 to 1.10 Å (106 to 107° apart) and 2 C at 1.52 to 1.54 Å (C–C–C 110 to 112°)", "C2, C6 and C12": "1 H at 1.10 Å and 3 C at 1.50 to 1.54 Å", "C3, C5 and C8": "2 O at 1.24 to 1.29 Å (122 to 125° apart) and 1 C at 1.50 to 1.52 Å", "O1 and O7": "1 C at 1.28 to 1.29 Å and 2 Fe at 2.09 to 2.24 Å", "O2, O3, O5 and O6": "1 C at 1.24 to 1.26 Å and 1 Fe at 2.00 to 2.14 Å (C–O–Fe 121 to 138°)", "O4": "4 Fe at 1.96 to 2.03 Å"}, "shortest_distances_of_other_pairs_Å": {"Fe–Fe": 2.75}, "lowest_mixture_of_other_formulas": [{"formula": "H2O", "space_group": "R-3", "share_of_atoms": 0.361, "formation_energy_eV_per_atom": -1.067, "structure_is_from": "the Materials Project"}, {"formula": "C", "share_of_atoms": 0.289}, {"formula": "CH4", "space_group": "I-43m", "share_of_atoms": 0.22, "formation_energy_eV_per_atom": -0.258, "structure_is_from": "the Materials Project"}, {"formula": "Fe3O4", "space_group": "Fd-3m", "share_of_atoms": 0.13, "formation_energy_eV_per_atom": -1.677, "structure_is_from": "the Materials Project"}], "energy_above_that_mixture_meV_per_atom": 104}, "measured": ["Measured at 90 K: a = 5.078 Å, b = 12.053 Å, c = 12.303 Å, α = 61.52°, β = 85.52° and γ = 89.95° (Inorganic Chemistry, 2009; COD 4301560). The relaxed volume is 2.8% smaller. In the measured cell, the relaxed fractional coordinates put every atom within 0.24 Å of its measured place."], "notes_on_the_results": {"notes": ["DFT reaches this structure both by itself and after a learned potential has taken the relaxation's first steps. No distortion of lower symmetry was looked for, except any that an order of spins or orbitals brings, so the crystal may be unstable against one.", "Through its 6 O, each Fe shares edges with 3 Fe, and corners with 2 Fe (Fe–O–Fe 118 to 143°). That count leaves out C.", "The formation energy is relative to ferromagnetic bcc Fe, H₂ molecules, graphite and O₂ molecules.", "The band gap is direct, at the zone-boundary point k = (0.5, −0.5, 0). The conduction bands are as low at the zone-boundary point k = (0.5, 0.5, 0.5), to within 0.01 eV. Here k is in the reciprocal axes of the conventional cell."]}, "run_times": {"relaxation_and_ground_state": ["The learned potential PET-OMat, first guess at the structure, which DFT may not use (72 atoms): 47 s on 4 vCPUs (AMD EPYC).", "r²SCAN+rVV10 single point, 46 runs: from 15 s (72 atoms, 48 k-points, light settings) to 1.8 min (72 atoms, 72 k-points, spin-polarised) on 16 vCPUs (AMD EPYC), summing to 38 min.", "r²SCAN+rVV10 relaxation, 5 runs (72 atoms, spin-polarised): from 54 s (16 k-points, 9 steps) to 4.9 min (48 k-points, 13 steps) on 16 vCPUs (AMD EPYC), summing to 12 min.", "r²SCAN+rVV10 single point with band energies, 3 runs (72 atoms, 72 k-points, spin-polarised): from 2.2 min (bands at 15 k-points) to 4.8 min (bands at 157 k-points) on 16 vCPUs (AMD EPYC), summing to 10 min.", "Together these used 16 vCPU-hours."]}}